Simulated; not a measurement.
{"formula": "Bi2ZnB2O7", "space_group": "Pba2", "property": "the gap in a hybrid that is tuned to an exact condition in this crystal", "method": {"name": "an optimally tuned hybrid, starting from the crystal as relaxed in r²SCAN", "program": "Our DFT code; Quantum ESPRESSO 7.5 and the patched development version 8.0dev_s227 for the tuning; Wannier90 4.0.3", "run_in": "an optimally tuned hybrid with spin–orbit coupling", "in_general": "It is a PBE-based variant of Wing et al.'s hybrid (arXiv:2012.03278). Exact exchange has a share 1/ε∞ at long range. At short range it is tuned until removing an electron from a valence Wannier function costs its level's depth. Elements beyond Ni bring spin–orbit coupling. On 16 simple solids' measured cells, ours missed measured gaps by 0.13 eV on average, 0.4 at worst, allowing for omitted zero-point motion. Quantum ESPRESSO gives the energies, Wannier90 the function, pydefect the images' term and our DFT code the bands. Our own scripts find the share and the function's level and spread, and take spin–orbit coupling and off-mesh edges from a simpler hybrid.", "caveats": ["With r²SCAN's permittivity in place of a hybrid's, this version's gaps lay 0.1 eV under the published method's on average in 16 solids, and 0.3 eV under at most."]}, "notes": ["The crystal as relaxed in r²SCAN was calculated, with no atom moved, in a hybrid based on PBE whose share of exact exchange changes smoothly with the distance between electrons, from one value to another, and is half-way at 1.3 Å. That distance, set by a range parameter of 0.2 per bohr, is held fixed. Quantum ESPRESSO and Wannier90 tuned the share, and our DFT code gave the bands.", "None of the solids behind this hybrid's stated error has an element beyond Ba, so its error here may be larger."], "values": {"band_gap_by_the_optimally_tuned_hybrid_in_eV": 4.0, "excess_of_the_least_direct_gap_over_the_band_gap_by_the_optimally_tuned_hybrid_in_eV": 0.24, "tuned_share_of_exact_exchange_at_short_range_in_%": 23.3, "spread_of_the_Wannier_function_that_it's_tuned_on_in_Å²": 1.0}, "structure": {"cell": {"a": 10.831, "b": 11.009, "c": 4.903}, "sites": [["Bi", "4c", 0.0155, 0.1873, 0.0023], ["Bi", "4c", 0.1801, 0.5326, 0], ["Zn", "4c", 0.2411, 0.2597, 0.5111], ["B", "4c", 0.015, 0.6271, 0.4575], ["B", "4c", 0.1159, 0.9802, 0.4974], ["O", "2a", 0, 0, 0.622], ["O", "2b", 0, 0.5, 0.3675], ["O", "4c", 0.0212, 0.6411, 0.7533], ["O", "4c", 0.0861, 0.2981, 0.3336], ["O", "4c", 0.1306, 0.672, 0.3158], ["O", "4c", 0.1346, 0.0234, 0.2424], ["O", "4c", 0.198, 0.9158, 0.6453], ["O", "4c", 0.2, 0.175, 0.8443]], "relaxed_in": "r²SCAN", "starting_structure": "a measured one from the Crystallography Open Database"}, "notes_on_the_results": {"notes": ["At long range the share is 23.4%, the inverse of the electronic permittivity, which by perturbation theory in r²SCAN is 4.28, the mean of the principal values 4.13, 4.28 and 4.42.", "The share at short range was tuned on a Wannier function of the topmost isolated valence bands (25 per formula unit). Of the functions nearest to O, which make up 98% of the levels near the valence top, it had the highest mean level in a first trial. Its centre is at O, and its spread is 1.00 Å².", "In exact theory, taking an electron out of the highest filled level costs just that level's depth. A solid's bands are too spread out to show whether a hybrid obeys this, so it is asked of the function. In a cell of 96 atoms, with 0.45 eV added for the hole's periodic images, taking the electron out cost 0.02 eV more than the depth at a share of 23%, and 0.26 eV less than the depth at a share of 29%. A straight line through those gives the tuned share, 23.3%. An error of a tenth in the images' term would move that by 1.0 points.", "Band gap in the tuned hybrid, with spin–orbit coupling: 4.00 eV, indirect, from Γ to a point near k = (0.06, 0, 0.5). The least direct gap is 4.25 eV, at a point near k = (0.06, 0, 0.5). Without the coupling the band gap is 4.31 eV. The change that the coupling makes was found on a coarser k-mesh. Here k is in the reciprocal axes of the conventional cell."]}, "run_times": {"this_calculation": ["Our DFT code, r²SCAN DFPT permittivity and Born charges with their ground state (48 atoms, 16 k-points, 128-point k-mesh for the field's response in a reduced basis): 11 min on 16 vCPUs (Intel Xeon).", "pydefect, image-charge correction: 2 s on 4 vCPUs (AMD EPYC).", "Our DFT code, PBE-based global hybrid single point with band energies (48 atoms, 20 k-points, bands at 6 k-points): 4.4 min on 32 vCPUs (AMD EPYC).", "Our DFT code, PBE-based global hybrid single point with band energies (48 atoms, 8 k-points, bands at 4 k-points): 4.7 min on 16 vCPUs (AMD EPYC).", "Our DFT code, range-separated hybrid single point (48 atoms, 20 k-points): 3.8 min on 32 vCPUs (Intel Xeon).", "Our DFT code, range-separated hybrid single point (48 atoms, 8 k-points): 2.3 min on 16 vCPUs (AMD EPYC).", "Our DFT code, r²SCAN+SOC single point with band energies (48 atoms, 12 k-points, with a search for the band edges over many further k-points): 69 min on 16 vCPUs (AMD EPYC).", "Our DFT code, PBE-based global hybrid+SOC single point with band energies (48 atoms, 8 k-points, bands at 2 k-points): 2.1 h on 8 vCPUs (AMD EPYC)."]}}